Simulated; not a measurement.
{"formula": "Nb2MoB6", "space_group": "P6/mmm", "property": "relaxed structure and formation energy", "method": {"name": "r²SCAN", "program": "dft", "known_error": "On alloys and other crystals with few anions or none in our tests, it missed measured formation enthalpies by 0.05 eV per atom and volumes by 1.5% on average. Its competing phases and elements may have used any of our builds. Put on one zero, their energies agreed within 0.13 meV per atom in nine of ten, but about one magnetic run in fifty ended in another state."}, "notes": ["A learned potential took the relaxation's first steps, and DFT finished it. No distortion of lower symmetry was looked for, except any that an order of spins or orbitals brings, so the crystal may be unstable against one.", "The hull is built from a list of measured and predicted phases of these elements, in the same method. Most of those were relaxed by a learned potential and then loosely by DFT, which in a few left the potential's cell as it was.", "In our tests the cohesive energies of 22 transition metals missed by 0.4 eV per atom on average, and a compound carries its elements' errors in proportion.", "The states at the Fermi level are averaged over about 0.1 eV.", "The formation energy is relative to bcc Nb, bcc Mo and α-rhombohedral B.", "Our list of phases has no other structure of this formula, so none was compared."], "caution": "Some of these results are doubtful; see the notes after them.", "structure": {"cell": {"a": 5.314, "c": 3.343}, "sites": [["Nb", "2c", "1/3", "2/3", 0], ["Mo", "1a", 0, 0, 0], ["B", "6k", 0.3316, 0, 0.5]], "relaxed_in": "r²SCAN", "before_relaxation": {"source": "a calculated one from the Alexandria database", "space_group": "P6/mmm", "cell": {"a": 5.363, "c": 3.329}, "sites": [["Nb", "2c", "1/3", "2/3", 0], ["Mo", "1a", 0, 0, 0], ["B", "6k", 0.3319, 0, 0.5]]}}, "values": {"formation_energy_eV_per_atom": -0.596, "energy_above_hull_meV_per_atom": 70, "cohesive_energy_eV_per_atom": 6.78, "band_gap_eV": 0.0, "states_at_fermi_level_per_eV_per_atom": 0.32, "unenhanced_sommerfeld_coefficient_mJ_per_K2_per_mol_of_atoms": 0.76, "density_g_per_cm3": 7.04, "volume_Å3_per_atom": 9.08, "magnetic_order": "antiferromagnetic", "kind_of_order_is_decided_in_this_method": false, "net_moment_μB_per_formula_unit": 0.0, "dimensions_of_bonding": 3, "is_polar": false, "nearest_neighbours_Å": {"B–B": 1.76, "Mo–B": 2.43, "Nb–B": 2.44}, "neighbours": {"Nb": "12 B at 2.44 Å, 5 Nb (3 at 3.07 and 2 at 3.34 Å) and 3 Mo at 3.07 Å", "Mo": "12 B at 2.43 Å, 6 Nb at 3.07 Å and 2 Mo at 3.34 Å", "B": "3 B (2 at 1.76 and 1 at 1.79 Å), 2 Mo at 2.43 Å and 4 Nb at 2.44 Å"}, "lowest_mixture_of_other_formulas": [{"formula": "Nb5B12", "space_group": "R-3m", "share_of_atoms": 0.756, "formation_energy_eV_per_atom": -0.719, "structure_is_from": "our own calculations"}, {"formula": "MoB", "space_group": "I4_1/amd", "share_of_atoms": 0.178, "formation_energy_eV_per_atom": -0.525, "structure_is_from": "the Materials Project"}, {"formula": "MoB2", "space_group": "R-3m", "share_of_atoms": 0.067, "formation_energy_eV_per_atom": -0.449, "structure_is_from": "the Materials Project"}], "energy_above_that_mixture_meV_per_atom": 70}, "notes_on_the_results": {"notes": ["The magnetic order is undecided, since the lowest states are too close to rank with confidence. DFT often gives a metal weak moments that the real one lacks, so this one's may not be real."]}, "run_times": {"relaxation_and_ground_state": ["The learned potential PET-MAD, first guess at the structure, which DFT may not use (9 atoms): 8 s on 4 vCPUs (AMD EPYC).", "r²SCAN single point, 4 runs (9 atoms): from 6 s (768 k-points, light settings) to 14 s (1,500 k-points, spin-polarised) on 4 vCPUs (AMD EPYC), summing to 38 s.", "r²SCAN single point, 2 runs (18 atoms, spin-polarised): 11 s (384 k-points, light settings) and 15 s (750 k-points) on 16 vCPUs (AMD EPYC).", "r²SCAN relaxation (9 atoms, 539 k-points, spin-polarised, 6 steps): 6 s on 16 vCPUs (AMD EPYC).", "r²SCAN single point, 2 runs (18 atoms, 384 k-points, spin-polarised, light settings): 16 to 26 s each on 16 vCPUs (AMD EPYC).", "r²SCAN single point with band energies (18 atoms, 750 k-points, bands at 255 k-points, spin-polarised): 16 s on 16 vCPUs (AMD EPYC).", "Together these used 27 vCPU-minutes."]}}